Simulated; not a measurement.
{"formula": "CH7F5N6O2S", "space_group": "P-1", "property": "band gap", "method": {"name": "HSE06, without phonons or spin–orbit coupling, but for the values that name the coupling", "program": "dft", "known_error": "In our tests on crystals of molecules or rare-gas atoms, HSE06's gap was 2 to 4.6 eV narrower than our G₀W₀'s and 3.8 narrower than one measured band gap, though 0.3 above one edge of absorption."}, "notes": ["HSE06's band edges were sought on its k-mesh, at points where the ground state's bands lie at or near their edges, and where its own levels pointed to a narrower gap. So a place that symmetry doesn't fix is usually taken from those bands, and is only rough.", "Coordinates of k are in the reciprocal axes of the conventional cell."], "structure": {"cell": {"a": 6.818, "b": 7.579, "c": 8.347, "alpha": 94.46, "beta": 106.92, "gamma": 96.51}, "sites": [["C", "2i", 0.1637, 0.3629, 0.0524], ["H", "2i", 0.0423, 0.8143, 0.8895], ["H", "2i", 0.0501, 0.8344, 0.1005], ["H", "2i", 0.1581, 0.3793, 0.8096], ["H", "2i", 0.1955, 0.393, 0.3066], ["H", "2i", 0.329, 0.5434, 0.965], ["H", "2i", 0.3464, 0.6916, 0.3059], ["H", "2i", 0.5292, 0.5647, 0.3181], ["O", "2i", 0.0707, 0.7551, 0.3767], ["O", "2i", 0.1592, 0.3681, 0.5178], ["N", "2i", 0.0122, 0.7255, 0.5013], ["N", "2i", 0.0236, 0.2158, 0.0201], ["N", "2i", 0.1152, 0.7855, 0.6592], ["N", "2i", 0.2299, 0.428, 0.932], ["N", "2i", 0.2414, 0.4415, 0.2103], ["N", "2i", 0.3922, 0.5922, 0.2428], ["S", "2i", 0.3587, 0.897, 0.708], ["F", "2i", 0.3027, 0.0379, 0.8344], ["F", "2i", 0.3123, 0.0284, 0.566], ["F", "2i", 0.4285, 0.7771, 0.8602], ["F", "2i", 0.4373, 0.7608, 0.5913], ["F", "2i", 0.408, 0.9998, 0.2276]], "relaxed_in": "r²SCAN+rVV10", "starting_structure": "a measured one from the Crystallography Open Database"}, "values": {"band_gap_eV": 5.12, "gap_type": "direct", "valence_top_at": "near k = (0.39, 0.42, −0.03)", "conduction_bottom_at": "near k = (0.39, 0.42, −0.03)", "least_direct_gap_eV": 5.12, "band_gap_with_spin_orbit_eV": 5.12}, "ground_state": {"method": "r²SCAN+rVV10", "program": "dft", "energy_above_hull_meV_per_atom": 402, "band_gap_eV": 3.93, "magnetic_order": "none"}, "notes_on_the_results": {"notes": ["The valence bands are as high at the zone-boundary point k = (0.5, 0, 0), to within 0.01 eV.", "The conduction bands are as low at the zone-boundary point k = (0.5, −0.5, 0), to within 0.01 eV.", "Spin–orbit coupling doesn't change the gap in r²SCAN on this structure, and so is taken not to change HSE06's.", "The remaining notes are on the crystal's structure and ground state.", "Its volume ends 8% smaller and its cell's b ends 6% shorter than in the measured structure from which it began. The calculation leaves out thermal and zero-point expansion."]}, "run_times": {"this_property": ["HSE06 single point with band energies (44 atoms, 18 k-points, bands at 9 k-points): 34 s on 16 vCPUs (AMD EPYC).", "r²SCAN single point, 2 runs (44 atoms): 8 s (30 k-points) and 22 s (112 k-points) on 16 vCPUs (Intel Xeon).", "r²SCAN single point with band energies, 3 runs (44 atoms, 30 k-points): from 10 s (bands at 15 k-points) to 25 s (bands at 106 k-points) on 16 vCPUs (Intel Xeon), summing to 55 s.", "r²SCAN+SOC single point with band energies (44 atoms, 30 k-points, with a search for the band edges over many further k-points): 34 s on 16 vCPUs (Intel Xeon).", "Together these used 41 vCPU-minutes.", "Of these, the runs added for a study of the band edges with spin–orbit coupling (methods run: r²SCAN, r²SCAN+SOC) used 32 vCPU-minutes.", "A calculation may also rest on runs that weren't added for it."]}}